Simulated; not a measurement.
{"formula": "Ni2Pt3Ag", "space_group": "P4/mmm", "property": "magnetic moments under pressure", "method": {"name": "r²SCAN, from cells of slightly less and more volume with the shape and atoms relaxed, at 0 K", "program": "dft", "known_error": "In our tests of r²SCAN on three strongly magnetic metals, the net moment's fall with pressure was within 12% of the measured one in two of them, but three times too small in YFe₂, and in 29 crystals whose d ln m/d ln V was 1 or more, another meta-GGA found no magnetic order in half, and typically differed by a factor of two in the rest."}, "notes": ["The values leave out spin–orbit coupling.", "The remaining notes are on the crystal's structure and ground state.", "r²SCAN can give a metal moments that are too large, or that the real one lacks, and can choose the wrong order."], "values": {"log_moment_slope_with_log_volume": 0.85, "hydrostatic_bulk_modulus_GPa": 202}, "structure": {"cell": {"a": 2.746, "c": 11.258}, "sites": [["Ni", "2g", 0, 0, 0.157], ["Pt", "1c", 0.5, 0.5, 0], ["Pt", "2h", 0.5, 0.5, 0.3085], ["Ag", "1b", 0, 0, 0.5]], "relaxed_in": "r²SCAN", "starting_structure": "a calculated one from the Alexandria database"}, "ground_state": {"method": "r²SCAN", "program": "dft", "energy_above_hull_meV_per_atom": 26, "magnetic_order": "ferromagnetic"}, "notes_on_the_results": {"notes": ["With 2% less and more volume (steps of 0.02 in ln V), and the shape and atoms relaxed, in the same magnetic order, the pressure changes by +4.26 and −3.83 GPa, which is a bulk modulus of 202 GPa. Each 1% of volume changes a by 0.28% and c by 0.44%.", "The integral of the spin density's size, which is 0.56 μB per atom, changes by −1.86% when squeezed and by +1.55% when stretched, so d ln m/d ln V is 0.85. The net moment changes by −0.049 and +0.038 μB per formula unit."]}, "run_times": {"this_property": ["r²SCAN relaxation in a fixed cell, 7 runs (6 atoms, 972 k-points, spin-polarised): from 6 s (1 step) to 24 s (4 steps) on 16 vCPUs, summing to 75 s."]}}